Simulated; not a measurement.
{"formula": "Pd9In2Sn", "space_group": "P4/mmm", "property": "electric field gradients and quadrupole couplings", "method": {"name": "r²SCAN", "program": "our DFT code", "known_error": "In our tests on 74 crystals, 83 quadrupole couplings of various elements lay typically 10% from the measured ones, and within 25% four times in five, though small ones can be far off."}, "notes": ["The gradients are for atoms at rest. Vzz is the tensor's principal value of largest size. A coupling is the size of eQVzz/h, for the isotope's tabulated quadrupole moment Q (Stone, IAEA, INDC(NDS)-0833, 2021). A site's number counts its element's sites in the structure's order.", "Spin–orbit coupling is left out, which can move the gradients at and beside In and Sn. In our tests it moved some heavy elements' by next to nothing, and Bi's in Bi₂Se₃ by over half."], "caution": "Some of these results are doubtful; see the notes after them.", "values": {"sites": {"Pd1": {"Vzz_1e21_V_per_m2": -6.81, "asymmetry": 0.0, "isotope": "105Pd", "quadrupole_coupling_size_MHz": 109, "highest_NQR_line_MHz": 32.6}, "Pd2": {"Vzz_1e21_V_per_m2": -4.35, "asymmetry": 0.16, "isotope": "105Pd", "quadrupole_coupling_size_MHz": 69.5, "highest_NQR_line_MHz": 20.7}, "Pd3": {"Vzz_1e21_V_per_m2": -5.2, "asymmetry": 0.0, "isotope": "105Pd", "quadrupole_coupling_size_MHz": 83.0, "highest_NQR_line_MHz": 24.9}, "Pd4": {"Vzz_1e21_V_per_m2": -6.54, "asymmetry": 0.03, "isotope": "105Pd", "quadrupole_coupling_size_MHz": 104, "highest_NQR_line_MHz": 31.3}, "In": {"Vzz_1e21_V_per_m2": 0.39, "asymmetry": 0.0, "Vzz_axis": "along c", "isotope": "115In", "quadrupole_coupling_size_MHz": 7.26, "highest_NQR_line_MHz": 1.21}, "Sn": {"Vzz_1e21_V_per_m2": -0.69, "asymmetry": 0.0}}}, "structure": {"cell": {"a": 3.997, "c": 12.017}, "sites": [["Pd", "1a", 0, 0, 0], ["Pd", "2e", 0, 0.5, 0.5], ["Pd", "2g", 0, 0, 0.3321], ["Pd", "4i", 0, 0.5, 0.1654], ["In", "2h", 0.5, 0.5, 0.334], ["Sn", "1c", 0.5, 0.5, 0]], "relaxed_in": "r²SCAN", "starting_structure": "a calculated one from the Alexandria database"}, "ground_state": {"method": "r²SCAN", "program": "our DFT code", "energy_above_hull_meV_per_atom": 22, "magnetic_order": "none"}, "notes_on_the_results": {"notes": ["By Löwdin's projections, In's p orbital along the axis of Vzz holds 0.67 electrons, and the two across it 0.67 each on average. These counts move charge from anions to cations, so they compare only between sites with like neighbours, and to about 0.03 electron. In our tests an imbalance of under 0.2 electron followed the gradient poorly.", "The gradient at Pd1, Pd2, Pd3 and Pd4 is what is left of large parts that cancel. In our repeats of gradients over 0.3 × 10²¹ V/m² that passed our other checks, our DFT code's and VASP's sizes differed by over a quarter at 3 of 36 sites of Pd and 12 of 55 of Pt.", "At Pd1, Pd2, Pd3, Pd4 and Sn, a coarser mesh of k-points may change the gradient by up to a quarter, or by 0.04 × 10²¹ V/m² where it is small."]}, "run_times": {"this_property": ["Our DFT code, r²SCAN single point with electric field gradients (12 atoms, 968 k-points): 13 s on 16 vCPUs (AMD EPYC).", "Our DFT code, r²SCAN single point with electric field gradients (12 atoms, 486 k-points): 28 s on 4 vCPUs (AMD EPYC).", "Our DFT code, r²SCAN single point (12 atoms, 486 k-points): 40 s on 4 vCPUs (AMD EPYC).", "Together these used 8.0 vCPU-minutes."]}}